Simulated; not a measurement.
{"formula": "Cu2MgSiSe2S2", "space_group": "Fmm2", "property": "point defect", "of": {"defect": "Li on Mg's site"}, "method": {"name": "HSE06 supercell at one k-point, with the atoms held where r²SCAN left them after a search in PBEsol, and corrected for its size", "program": "VASP 6.6.1, with our DFT code for the band gap and the permittivities, and pydefect 0.10.1 for the correction"}, "notes": ["Charges from +1 to −1 were calculated, in a supercell of 48 atoms whose images lie 10.2 Å apart. There, at one mean-value k-point, away from Γ, VASP relaxed eight defect structures with PBEsol, and then, with r²SCAN, the best at each charge that the defect held. A relaxation stops, often at its first step in the second functional, once it is predicted to gain under 4 meV more in the first or 8 meV in the second, and that gain is counted. One that runs out of steps may have up to 50 meV left. The size correction (after Kumagai and Oba) uses a static permittivity of 8.5 to 8.9 by axis.", "Only the nearest neighbours are listed, so longer bonds may be left out.", "The remaining notes are on the crystal's structure and ground state.", "r²SCAN puts Cu's and Ag's filled d levels too high, so such a compound's gap is typically 0.6 to 1.1 eV too narrow, and can close."], "caution": "Some of these results are doubtful; see the notes after them.", "structure": {"cell": {"a": 7.811, "b": 7.832, "c": 10.548}, "sites": [["Cu", "8b", 0.25, 0.25, 0], ["Mg", "4a", 0, 0, 0.2234], ["Si", "4a", 0, 0, 0.7328], ["Se", "8c", 0, 0.2318, 0.864], ["S", "8d", 0.2214, 0, 0.6101]], "relaxed_in": "r²SCAN", "starting_structure": "a calculated one from the Open Quantum Materials Database"}, "values": {"host_band_gap_eV": 2.41, "stable_charges": [0, -1], "transition_levels": [{"charges": "0/-1", "above_valence_band_eV": 0.14, "below_conduction_band_eV": 2.27, "kind": "shallow acceptor"}]}, "ground_state": {"method": "r²SCAN", "program": "our DFT code", "energy_above_hull_meV_per_atom": 25, "magnetic_order": "none"}, "notes_on_the_results": {"notes": ["VASP then ran HSE06 on two of the defect's structures and on the perfect cell, with the atoms held. Those are the states that were stable in r²SCAN or might become so, and the hybrid hasn't tested any other charge. The valence-band top is the perfect cell's highest level, moved by r²SCAN's step from its k-point to the true top, and the gap of 2.4 eV is HSE06's by our DFT code.", "As the Fermi level rises through the gap, the defect's charge goes from 0 to −1. (0/−1) is shallow: no deeper state of its hole was found, and a hydrogen-like model with a calculated band mass of 0.8 free-electron masses binds it by roughly 0.14 eV. No positive state was found to be stable in the gap.", "Counting from the valence-band top, the study from r²SCAN's energies, in the same gap, has (0/−1) shallow, about 0.14 eV from the valence-band top by a hydrogen-like model.", "At a charge of −1, it has 2 S at 2.45 Å and 2 Se at 2.53 Å, where Mg had 2 S at 2.48 Å and 2 Se at 2.57 Å.", "In HSE06 some of the charge is in a band at a charge of 0, so that state is left out.", "These further numbers aren't settled. A state at a charge of 0 isn't counted, since some of the charge is in a band. If it is counted, then by HSE06's own states, at 0 and −1, (0/−1) lies 0.24 eV above the valence-band top. The energy of so spread a hole depends on the cell. At its one k-point, the perfect crystal's highest filled level lies 0.14 eV below the valence-band top, and the hole gains up to 0.14 eV by exchange with itself.", "A shallow level's depth isn't the hybrid's own, since the model takes its mass and permittivity from the study in r²SCAN. HSE06 often makes so wide a gap too narrow, by a few tenths of an eV or, in the widest, by over 2 eV, so levels may lie further from one edge or both than is given, and one just inside the true gap may be missed."], "on_the_method": {"known_error": "Only two deep acceptors' levels were checked, which were 0.06 and 0.13 eV deeper than measured."}}, "run_times": {"this_property": ["Our DFT code, r²SCAN single point (8 atoms, 4×4×4 k-mesh): 8 s on 4 vCPUs (AMD EPYC).", "Our DFT code, HSE06 single point with band energies (8 atoms, 4×4×4 k-mesh, bands at 3 k-points): 46 s on 16 vCPUs (AMD EPYC).", "Our DFT code, r²SCAN single point with band energies (8 atoms, 128 k-points, bands at 4 k-points): 9 s on 4 vCPUs (AMD EPYC).", "Our DFT code, r²SCAN DFPT Γ-point phonons, permittivity and Born charges with their ground state (8 atoms, 96 k-points, further k-points of its own for the field's response): 42 s on 16 vCPUs (AMD EPYC).", "pydefect, finite-size charge corrections, 8 runs: 2 to 3 s each on 4 vCPUs (AMD EPYC), summing to 23 s.", "Its runs, timed or not, include those on the perfect crystal, and the semilocal search for the defect's structures."]}}